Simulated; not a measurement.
{"formula": "NaSr3NbO6", "space_group": "R-3c", "property": "Seebeck coefficient against doping and temperature", "of": {"carriers": "electrons"}, "method": {"name": "Boltzmann equation at a constant relaxation time, on r²SCAN's bands with spin–orbit coupling", "program": "The DFT code and BoltzTraP2 26.3.1", "known_error": "In our only tests with gaps over 1 eV in r²SCAN, on three oxides and TiCoSb, whose gaps reach 2.2 eV, it fell short of all 14 measured coefficients, typically by a third."}, "notes": ["BoltzTraP2 interpolated the bands from 94 k-points that symmetry leaves distinct, and misses further points near the edges by about 3 meV.", "Each mass is that of one parabolic band with as many electrons and the same conductivity or Seebeck coefficient.", "The values without an axis are for grains of all orientations side by side.", "While one sign of carrier conducts, the coefficient depends on how the relaxation time changes with energy, and not on its length. The second set of values has scattering in proportion to the density of states, which in doped crystals missed measurements by more, nearly always falling short, and sometimes had the wrong sign.", "The highest power factor is sought among the dopings of 10¹⁷ to 10²¹ per cm³ that give the coefficient the carriers' own sign, and leave the Fermi level within 0.5 eV of the gap.", "Doping only moves the Fermi level in the static crystal's bands, which is crude at 10²¹ per cm³. Phonon drag and polarons are left out, and whether the crystal can be so doped or so heated isn't calculated.", "The remaining notes are on the crystal's structure and ground state.", "In a wide-gap oxide of Ti, V, Nb, Ta, Mo or W, the gap in r²SCAN is typically 0 to 15% below the measured edge of absorption, by our tests."], "structure": {"cell": {"a": 9.781, "c": 11.579}, "sites": [["Na", "6a", 0, 0, 0.25], ["Sr", "18e", 0.3522, 0, 0.25], ["Nb", "6b", 0, 0, 0], ["O", "36f", 0.0256, 0.1792, 0.4004]], "relaxed_in": "r²SCAN", "starting_structure": "a calculated one from the Materials Project"}, "values": {"net_doping_per_cm3": [1e+18, 1e+19, 1e+20, 1e+21], "seebeck_coefficient_microvolt_per_K": {"300 K": [-667, -469, -277, -111], "600 K": [-747, -549, -351, -158], "900 K": [-782, -583, -385, -187]}, "seebeck_coefficient_with_scattering_by_density_of_states_microvolt_per_K": {"300 K": [-559, -363, -184, -59], "600 K": [-682, -484, -289, -114], "900 K": [-738, -540, -342, -153]}, "seebeck_coefficient_by_axis_microvolt_per_K": {"a": {"300 K": [-657, -460, -268, -102], "600 K": [-737, -539, -341, -148], "900 K": [-772, -573, -375, -177]}, "c": {"300 K": [-679, -481, -288, -121], "600 K": [-758, -560, -362, -168], "900 K": [-792, -593, -395, -197]}}, "conductivity_over_relaxation_time_1e18_per_ohm_m_s": {"300 K": [0.016, 0.16, 1.6, 13], "600 K": [0.011, 0.11, 1.1, 9.9], "900 K": [0.0085, 0.085, 0.84, 7.5]}, "conductivity_over_relaxation_time_by_axis_1e18_per_ohm_m_s": {"a": {"300 K": [0.014, 0.14, 1.3, 10], "600 K": [0.0089, 0.089, 0.87, 7.3], "900 K": [0.0063, 0.063, 0.62, 5.4]}, "c": {"300 K": [0.022, 0.21, 2.1, 19], "600 K": [0.017, 0.17, 1.7, 15], "900 K": [0.013, 0.13, 1.3, 12]}}, "fermi_level_above_the_conduction_band_bottom_eV": {"300 K": [-0.12, -0.06, 0.0, 0.08], "600 K": [-0.33, -0.21, -0.09, 0.05], "900 K": [-0.55, -0.37, -0.19, 0.0]}, "conductivity_mass_in_electron_masses": {"300 K": [1.7, 1.7, 1.8, 2.2], "600 K": [2.5, 2.5, 2.5, 2.9], "900 K": [3.3, 3.3, 3.3, 3.7]}, "seebeck_mass_in_electron_masses": {"300 K": [3.8, 3.8, 3.9, 4.1], "600 K": [3.6, 3.6, 3.6, 3.3], "900 K": [3.1, 3.1, 3.1, 2.9]}, "highest_power_factor_over_relaxation_time_1e10_W_per_m_K2_s": {"300 K": 18, "600 K": 25, "900 K": 26}, "doping_at_that_power_factor_per_cm3": {"300 K": 5e+20, "600 K": 7e+20, "900 K": 9e+20}, "seebeck_coefficient_at_that_power_factor_microvolt_per_K": {"300 K": -152, "600 K": -187, "900 K": -194}, "gap_of_these_bands_eV": 3.88}, "ground_state": {"method": "r²SCAN", "program": "dft", "energy_above_hull_meV_per_atom": 0, "magnetic_order": "none"}, "notes_on_the_results": {"notes": ["The bands have a gap of 3.88 eV, against a gap of 3.90 eV without spin–orbit coupling.", "Within 0.3 eV of their bottom, the conduction bands have minima at Γ (one valley), at the zone-boundary point k = (0.5, 0.5, 0) (3 valleys, 0.02 eV higher), at Γ (one valley, 0.07 eV higher) and at a point near k = (0.7, 0, 0) (6 valleys, 0.23 eV higher). Here k is in the reciprocal axes of the conventional cell. Valleys with a barrier of under 15 meV between them count as one."]}, "run_times": {"this_property": ["r²SCAN+SOC single point with band energies, 2 runs (22 atoms, 32 k-points): 22 s (bands at 23 k-points) and 63 s (bands at 107 k-points) on 16 vCPUs (AMD EPYC).", "BoltzTraP2, band interpolation and Boltzmann transport (22 atoms, 23 bands, 94 irreducible k-points): 6 s on 4 vCPUs (AMD EPYC).", "BoltzTraP2, band interpolation and search for valleys (22 atoms, 23 bands, 94 irreducible k-points): 2 s on 4 vCPUs (AMD EPYC).", "Together these used 23 vCPU-minutes."]}}